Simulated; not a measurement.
{"material": "Ir(111) on Sr-ended SrMoO₃(001) (cubic perovskite structure)", "family": "metal films on ceramics with which they would react", "design": {"metal": "Ir(111)", "substrate": "SrMoO3(001):Sr"}, "interface": "Ir(111) on Sr-ended SrMoO₃(001) (cubic perovskite structure)", "metal_structure": "fcc", "model": "A clean film on a clean face, at 0 K. It is strained to a common cell with at least six of its atoms to a layer, and never to a smaller one or a multiple of that, even where the two lattices match, so it usually meets the face at many different sites. The work of adhesion is the work to part them, or twice the metal's surface energy if that is less. The contact angle follows from it by the Young–Dupré equation.", "method": "r²SCAN+rVV10 with PAW at 450 eV, in the DFT code. The learned potential PET-MAD searched for the face's reconstruction and the film's placing, and DFT relaxed the lowest that it found, with the ceramic's lower half held and the film's outer layers rigid. There is no dipole correction. Each material's crystal and surface energy, and an insulator's band edges, were calculated once beforehand, and aren't among this design's timed runs.", "check_against_measurements": {"summary": "This method failed its check. On 45 pairs that would react, changes in the work of adhesion were 1.3 J/m² from those of liquid drops, mostly read at second hand, where 0.45 was allowed and predicting none gives 0.94. Under half of the large changes had the right sign. The drops' works were divided by 0.78, for temperature. A real drop lies on the products of its reaction, while this film lies on the unreacted crystal. The angle was not scored, and the height and any barrier are unchecked.", "properties": {}}, "warnings": ["This face's ending names its highest atoms, or an ionic crystal's highest cation, which needn't make up its whole outer plane."], "caution": "Some of these results are doubtful; see the notes after them.", "work_of_adhesion_J_per_m2": 1.78, "work_to_part_J_per_m2": 1.78, "work_to_part_before_sides_relax_J_per_m2": 2.35, "work_to_part_by_PET_MAD_J_per_m2": 1.42, "given_back_as_sides_relax_J_per_m2": {"film": 0.01, "ceramic": 0.56}, "contact_angle_degrees": 113, "metal_surface_energy_J_per_m2": 2.91, "ceramic_surface_energy_mean_of_both_faces_J_per_m2": 1.56, "first_layer_above_highest_ceramic_atom_angstrom": 2.93, "first_layer_to_nearest_ceramic_atom": {"Ir–Sr": {"least_angstrom": 3.07, "mean_angstrom": 3.37, "film_atoms": 12, "film_atoms_near_the_least": 7, "near_means_within_angstrom": 0.35}, "Ir–O": {"least_angstrom": 3.26, "mean_angstrom": 3.62, "film_atoms": 12, "film_atoms_near_the_least": 7, "near_means_within_angstrom": 0.35}, "Ir–Mo": {"least_angstrom": 5.12, "mean_angstrom": 5.35, "film_atoms": 12, "film_atoms_near_the_least": 8, "near_means_within_angstrom": 0.35}}, "in_the_top_angstrom_of_a_cell_of_the_bare_face": "1 O and 1 Sr", "area_angstrom2": 78.4, "film_principal_strains": [0.033, -0.006], "angle_as_laid_between_film_shortest_in_plane_bond_and_face_shortest_repeat_degrees": 14.0, "k_mesh": [5, 2, 1], "crystals": ["SrMoO₃ is indexed in Pm-3m, with a = 3.961 Å, as DFT relaxed it. It started from the Materials Project's entry mp-18747, which PET-MAD relaxed first."], "structure_relaxed_by_PET_MAD": {"cell_angstrom": [[3.961, 3.961, 0.0], [-7.922, 11.883, 0.0], [0.0, 0.0, 30.589]], "elements": ["Sr", "Sr", "Sr", "Sr", "Sr", "O", "O", "O", "O", "O", "Mo", "Mo", "Mo", "Mo", "Mo", "O", "O", "O", "O", "O", "O", "O", "O", "O", "O", "Sr", "Sr", "Sr", "Sr", "Sr", "O", "O", "O", "O", "O", "Mo", "Mo", "Mo", "Mo", "Mo", "O", "O", "O", "O", "O", "O", "O", "O", "O", "O", "Sr", "Sr", "Sr", "Sr", "Sr", "O", "O", "O", "O", "O", "Mo", "Mo", "Mo", "Mo", "Mo", "O", "O", "O", "O", "O", "O", "O", "O", "O", "O", "Ir", "Ir", "Ir", "Ir", "Ir", "Ir", "Ir", "Ir", "Ir", "Ir", "Ir", "Ir", "Ir", "Ir", "Ir", "Ir", "Ir", "Ir", "Ir", "Ir", "Ir", "Ir", "Ir", "Ir", "Ir", "Ir", "Ir", "Ir", "Ir", "Ir", "Ir", "Ir", "Ir", "Ir", "Ir", "Ir", "Ir", "Ir", "Ir", "Ir", "Ir", "Ir", "Ir", "Ir", "Ir", "Ir", "Ir", "Ir"], "positions_angstrom": [[-1.991, 5.868, 15.554], [-1.952, 9.934, 15.559], [-6.069, 9.951, 15.556], [-5.942, 13.892, 15.592], [1.978, 5.904, 15.578], [-3.999, 7.751, 15.285], [-3.91, 12.034, 15.294], [3.899, 3.894, 15.278], [0.03, 3.957, 15.292], [0.053, 8.033, 15.284], [-3.96, 7.921, 13.435], [-3.962, 11.889, 13.429], [-3.965, 15.85, 13.401], [0.004, 3.961, 13.419], [0.002, 7.927, 13.418], [-1.977, 7.934, 13.399], [-1.979, 11.884, 13.336], [-5.942, 11.879, 13.405], [1.98, 3.98, 13.328], [-1.974, 3.956, 13.356], [0.01, 9.901, 13.26], [-3.955, 9.903, 13.477], [-3.962, 13.869, 13.283], [0.014, 1.981, 13.378], [-0.006, 5.948, 13.404], [-1.987, 5.942, 11.42], [-1.983, 9.905, 11.419], [-5.941, 9.894, 11.419], [1.98, 1.977, 11.416], [1.973, 5.944, 11.417], [-3.945, 7.974, 11.419], [-3.978, 11.843, 11.418], [0.017, 0.027, 11.402], [-0.005, 3.969, 11.41], [-0.008, 7.89, 11.411], [-3.961, 7.922, 9.437], [-3.961, 11.883, 9.437], [0.0, 0.0, 9.437], [-0.0, 3.961, 9.437], [-0.0, 7.922, 9.437], [-1.98, 7.922, 9.437], [-1.98, 11.883, 9.437], [-5.941, 11.883, 9.437], [1.98, 3.961, 9.437], [-1.98, 3.961, 9.437], [-3.961, 5.941, 9.437], [-3.961, 9.902, 9.437], [-3.961, 13.863, 9.437], [-0.0, 1.98, 9.437], [0.0, 5.941, 9.437], [-1.98, 5.941, 7.331], [-1.98, 9.902, 7.331], [-5.941, 9.902, 7.331], [-5.941, 13.863, 7.331], [1.981, 5.941, 7.331], [-3.96, 7.921, 7.475], [-3.96, 11.882, 7.475], [-7.921, 11.882, 7.475], [0.001, 3.96, 7.475], [0.001, 7.921, 7.475], [-3.96, 7.922, 5.55], [-3.96, 11.883, 5.55], [-7.921, 11.883, 5.55], [0.0, 3.961, 5.55], [0.0, 7.922, 5.55], [-1.98, 7.921, 5.5], [-1.98, 11.882, 5.5], [-5.941, 11.882, 5.5], [1.981, 3.96, 5.5], [-1.98, 3.96, 5.5], [0.0, 9.902, 5.501], [-3.961, 9.902, 5.501], [-3.961, 13.863, 5.501], [0.0, 1.98, 5.501], [0.0, 5.941, 5.501], [-0.733, 11.169, 18.53], [-0.083, 8.524, 18.524], [-7.359, 17.763, 18.528], [-4.682, 17.109, 18.525], [-4.037, 14.462, 18.528], [-3.381, 11.816, 18.517], [1.219, 13.118, 18.539], [1.907, 10.518, 18.557], [-5.373, 19.737, 18.526], [-2.721, 19.099, 18.524], [-2.069, 16.42, 18.529], [-1.379, 13.808, 18.555], [-0.286, 12.689, 20.744], [0.371, 10.045, 20.716], [-6.882, 19.291, 20.711], [-4.244, 18.63, 20.717], [-3.583, 15.987, 20.727], [-2.929, 13.351, 20.711], [-2.263, 10.716, 20.7], [2.363, 12.039, 20.731], [-4.908, 21.268, 20.728], [-6.22, 16.66, 20.714], [-1.611, 17.974, 20.703], [-0.937, 15.338, 20.73], [0.169, 14.218, 22.876], [0.829, 11.577, 22.876], [1.489, 8.936, 22.876], [-3.792, 20.159, 22.876], [-3.132, 17.518, 22.876], [-2.472, 14.878, 22.876], [-1.811, 12.237, 22.876], [-1.151, 9.596, 22.876], [-0.491, 6.956, 22.876], [-5.772, 18.179, 22.876], [-5.112, 15.538, 22.876], [-4.452, 12.897, 22.876], [-0.711, 11.137, 25.089], [-0.051, 8.496, 25.089], [-7.313, 17.738, 25.089], [-4.672, 17.078, 25.089], [-4.012, 14.438, 25.089], [-3.352, 11.797, 25.089], [1.269, 13.117, 25.089], [1.93, 10.477, 25.089], [-5.332, 19.719, 25.089], [-2.692, 19.059, 25.089], [-2.031, 16.418, 25.089], [-1.371, 13.778, 25.089]]}, "structure_relaxed_by_DFT": {"cell_angstrom": [[3.961, 3.961, 0.0], [-7.922, 11.883, 0.0], [0.0, 0.0, 30.589]], "elements": ["Sr", "Sr", "Sr", "Sr", "Sr", "O", "O", "O", "O", "O", "Mo", "Mo", "Mo", "Mo", "Mo", "O", "O", "O", "O", "O", "O", "O", "O", "O", "O", "Sr", "Sr", "Sr", "Sr", "Sr", "O", "O", "O", "O", "O", "Mo", "Mo", "Mo", "Mo", "Mo", "O", "O", "O", "O", "O", "O", "O", "O", "O", "O", "Sr", "Sr", "Sr", "Sr", "Sr", "O", "O", "O", "O", "O", "Mo", "Mo", "Mo", "Mo", "Mo", "O", "O", "O", "O", "O", "O", "O", "O", "O", "O", "Ir", "Ir", "Ir", "Ir", "Ir", "Ir", "Ir", "Ir", "Ir", "Ir", "Ir", "Ir", "Ir", "Ir", "Ir", "Ir", "Ir", "Ir", "Ir", "Ir", "Ir", "Ir", "Ir", "Ir", "Ir", "Ir", "Ir", "Ir", "Ir", "Ir", "Ir", "Ir", "Ir", "Ir", "Ir", "Ir", "Ir", "Ir", "Ir", "Ir", "Ir", "Ir", "Ir", "Ir", "Ir", "Ir", "Ir", "Ir"], "positions_angstrom": [[-1.995, 5.902, 15.53], [-1.935, 9.909, 15.552], [-6.019, 9.923, 15.528], [-5.913, 13.883, 15.571], [1.996, 5.931, 15.556], [-4.002, 7.739, 15.257], [-3.892, 12.028, 15.279], [3.894, 3.879, 15.266], [0.01, 3.935, 15.281], [0.02, 8.074, 15.267], [-3.963, 7.919, 13.403], [-3.961, 11.881, 13.411], [-3.965, 15.844, 13.394], [-0.001, 3.958, 13.412], [-0.006, 7.926, 13.397], [-1.984, 7.937, 13.357], [-1.982, 11.882, 13.296], [-5.942, 11.864, 13.387], [1.974, 3.987, 13.308], [-1.98, 3.935, 13.339], [0.013, 9.9, 13.212], [-3.965, 9.9, 13.445], [-3.977, 13.865, 13.26], [0.02, 1.974, 13.352], [-0.026, 5.949, 13.397], [-1.979, 5.94, 11.425], [-1.982, 9.904, 11.425], [-5.944, 9.9, 11.426], [1.981, 1.981, 11.431], [1.979, 5.944, 11.427], [-3.949, 7.973, 11.385], [-3.983, 11.842, 11.391], [0.015, 0.021, 11.383], [-0.008, 3.969, 11.389], [-0.006, 7.88, 11.386], [-3.961, 7.922, 9.437], [-3.961, 11.883, 9.437], [0.0, 0.0, 9.437], [0.0, 3.961, 9.437], [0.0, 7.922, 9.437], [-1.98, 7.922, 9.437], [-1.98, 11.883, 9.437], [-5.941, 11.883, 9.437], [1.98, 3.961, 9.437], [-1.98, 3.961, 9.437], [-3.961, 5.941, 9.437], [-3.961, 9.902, 9.437], [-3.961, 13.863, 9.437], [0.0, 1.98, 9.437], [0.0, 5.941, 9.437], [-1.98, 5.941, 7.331], [-1.98, 9.902, 7.331], [-5.941, 9.902, 7.331], [-5.941, 13.863, 7.331], [1.981, 5.941, 7.331], [-3.96, 7.921, 7.475], [-3.96, 11.882, 7.475], [-7.921, 11.882, 7.475], [0.001, 3.96, 7.475], [0.001, 7.921, 7.475], [-3.96, 7.922, 5.55], [-3.96, 11.883, 5.55], [-7.921, 11.883, 5.55], [0.0, 3.961, 5.55], [0.0, 7.922, 5.55], [-1.98, 7.921, 5.5], [-1.98, 11.882, 5.5], [-5.941, 11.882, 5.5], [1.981, 3.96, 5.5], [-1.98, 3.96, 5.5], [0.0, 9.902, 5.501], [-3.961, 9.902, 5.501], [-3.961, 13.863, 5.501], [0.0, 1.98, 5.501], [0.0, 5.941, 5.501], [-0.724, 11.174, 18.504], [-0.08, 8.517, 18.498], [-7.36, 17.758, 18.5], [-4.687, 17.107, 18.506], [-4.034, 14.47, 18.5], [-3.384, 11.819, 18.493], [1.224, 13.125, 18.514], [1.905, 10.521, 18.525], [-5.357, 19.747, 18.498], [-2.724, 19.1, 18.502], [-2.07, 16.422, 18.504], [-1.383, 13.808, 18.523], [-0.289, 12.689, 20.702], [0.368, 10.039, 20.671], [-6.879, 19.293, 20.671], [-4.247, 18.628, 20.679], [-3.585, 15.991, 20.692], [-2.932, 13.346, 20.667], [-2.261, 10.716, 20.66], [2.365, 12.041, 20.686], [-4.91, 21.271, 20.687], [-6.223, 16.656, 20.673], [-1.606, 17.975, 20.661], [-0.939, 15.338, 20.686], [0.169, 14.216, 22.838], [0.829, 11.575, 22.838], [1.489, 8.935, 22.838], [-3.792, 20.157, 22.838], [-3.132, 17.517, 22.838], [-2.472, 14.876, 22.838], [-1.812, 12.235, 22.838], [-1.152, 9.595, 22.838], [-0.491, 6.954, 22.838], [-5.773, 18.177, 22.838], [-5.112, 15.536, 22.838], [-4.452, 12.896, 22.838], [-0.711, 11.135, 25.051], [-0.051, 8.494, 25.051], [-7.313, 17.737, 25.051], [-4.672, 17.076, 25.051], [-4.012, 14.436, 25.051], [-3.352, 11.795, 25.051], [1.269, 13.116, 25.051], [1.929, 10.475, 25.051], [-5.332, 19.717, 25.051], [-2.692, 19.057, 25.051], [-2.032, 16.416, 25.051], [-1.372, 13.776, 25.051]]}, "notes_on_the_results": {"known_limit": "There is no Hubbard U, and no spin unless the metal is a magnet, so the oxide's metal ions at the cut face may be poorly described. ", "warnings": ["By PET-MAD's energies of known phases, these two would react, by 0.08 eV an atom. This is their contact before any new phase has grown."]}, "run_times": ["search of a film's placings with PET-MAD (123 atoms): 123 s on 16 vCPUs (AMD EPYC).", "r²SCAN+rVV10 relaxation of a slab, 5 runs (48 to 123 atoms): 83 to 1,070 s each on 16 vCPUs (Intel Xeon)."]}